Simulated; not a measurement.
{"formula": "Sc4Bi2O", "space_group": "I4/mmm", "property": "relaxed structure and formation energy", "method": {"name": "r²SCAN", "program": "dft", "known_error": "On compounds other than oxides and halides in our tests, it missed measured formation enthalpies by 0.06 eV per atom and volumes by 1.6% on average. Its competing phases and elements may have used one too. Put on one zero, their energies agreed within 0.13 meV per atom in nine of ten, but about one magnetic run in fifty ended in another state."}, "notes": ["A learned potential took the relaxation's first steps, and DFT finished it. No distortion of lower symmetry was looked for, except any that an order of spins or orbitals brings, so the crystal may be unstable against one.", "The values with spin–orbit coupling rest on a further run, with no atom moved. All the others leave it out. In our tests on four compounds of Pb, formation energies lay 0.12 eV per atom below measured enthalpies on average without the coupling, and 0.03 below with it.", "The hull is built from a list of measured and predicted phases of these elements, in the same method. Most of those were relaxed by a learned potential and then loosely by DFT, which in a few left the potential's cell as it was.", "In our tests the cohesive energies of 22 transition metals missed by 0.4 eV per atom on average, and a compound carries its elements' errors in proportion.", "Without spin–orbit coupling, which lowers free atoms of Tl, Pb, Bi and Po, the cohesive energy is too high.", "The states at the Fermi level are averaged over about 0.1 eV.", "A label such as Sc1 counts that element's sites, in the structure's order.", "The formation energy is relative to hcp Sc (ferromagnetic in r²SCAN, unlike the real metal; the moments lower it by about 40 meV per atom), rhombohedral Bi and O₂ molecules.", "Our list of phases has no other structure of this formula, so none was compared."], "structure": {"cell": {"a": 4.22, "c": 16.584}, "sites": [["Sc", "4c", 0, 0.5, 0], ["Sc", "4e", 0, 0, 0.1813], ["Bi", "4e", 0, 0, 0.3619], ["O", "2a", 0, 0, 0]], "relaxed_in": "r²SCAN", "before_relaxation": {"source": "a calculated one from the Alexandria database", "space_group": "I4/mmm", "cell": {"a": 4.344, "c": 15.67}, "sites": [["Sc", "4c", 0, 0.5, 0], ["Sc", "4e", 0, 0, 0.1627], ["Bi", "4e", 0, 0, 0.355], ["O", "2a", 0, 0, 0]]}}, "values": {"formation_energy_eV_per_atom": -1.356, "energy_above_hull_meV_per_atom": 104, "cohesive_energy_eV_per_atom": 4.72, "band_gap_eV": 0.0, "states_at_fermi_level_per_eV_per_atom": 0.52, "unenhanced_sommerfeld_coefficient_mJ_per_K2_per_mol_of_atoms": 1.23, "density_g_per_cm3": 6.9, "volume_Å3_per_atom": 21.09, "magnetic_order": "none", "formation_energy_with_spin_orbit_eV_per_atom": -1.328, "band_gap_with_spin_orbit_eV": 0.0, "states_at_fermi_level_with_spin_orbit_per_eV_per_atom": 0.52, "dimensions_of_bonding": 3, "is_polar": false, "nearest_neighbours_Å": {"Sc–O": 2.11, "Sc–Bi": 3.0}, "neighbours": {"Sc1": "2 O at 2.11 Å (180° apart), 8 Sc (4 at 2.98 and 4 at 3.67 Å) and 4 Bi at 3.11 Å", "Sc2": "5 Bi (1 at 3.00 and 4 at 3.07 Å), 1 O at 3.01 Å and 8 Sc (4 at 3.67 and 4 at 3.75 Å)", "Bi": "9 Sc (1 at 3.00, 4 at 3.07 and 4 at 3.11 Å)", "O": "6 Sc (4 at 2.11 and 2 at 3.01 Å) [OSc₄ square]"}, "lowest_mixture_of_other_formulas": [{"formula": "Sc5Bi3", "space_group": "Pnma", "share_of_atoms": 0.762, "formation_energy_eV_per_atom": -0.711, "structure_is_from": "the Materials Project"}, {"formula": "Sc2O3", "space_group": "Ia-3", "share_of_atoms": 0.238, "formation_energy_eV_per_atom": -3.857, "structure_is_from": "the Materials Project"}], "energy_above_that_mixture_meV_per_atom": 104}, "notes_on_the_results": {"notes": ["No lower state came from starting with parallel or opposed spins."]}, "run_times": {"relaxation_and_ground_state": ["The learned potential PET-MAD, first guess at the structure, which DFT may not use (7 atoms): 11 s on 4 vCPUs (AMD EPYC).", "r²SCAN single point, 12 runs: from 4 s (7 atoms, 243 k-points, light settings) to 87 s (14 atoms, 144 k-points, spin-polarised, light settings) on 4 vCPUs, summing to 3.5 min.", "r²SCAN single point (14 atoms, 144 k-points, spin-polarised, light settings): 14 s on 16 vCPUs (AMD EPYC).", "r²SCAN relaxation, 3 runs (7 atoms): from 7 s (243 k-points, 3 steps) to 39 s (288 k-points, spin-polarised, 10 steps) on 4 vCPUs, summing to 82 s.", "r²SCAN single point with band energies (7 atoms, 400 k-points, bands at 157 k-points): 13 s on 4 vCPUs (Intel Xeon 6975P-C).", "r²SCAN single point with density of states (7 atoms, 147 k-points, 1,176-point k-mesh for the density of states): 7 s on 4 vCPUs (AMD EPYC 9R45).", "r²SCAN+SOC single point with density of states (7 atoms, 147 k-points, 1,176-point k-mesh for the density of states): 47 s on 4 vCPUs (Intel Xeon Platinum 8259CL).", "Together these used 28 vCPU-minutes."]}}